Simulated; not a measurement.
{"formula": "CuCo2(PO4)2", "space_group": "P-1", "property": "lattice thermal conductivity", "of": {"temperature_K": 600}, "method": {"name": "the phonons' Boltzmann equation with three-phonon, four-phonon and isotope scattering but none by spins, and wave-like tunnelling between branches, on forces from r²SCAN+U", "program": "The DFT code, phono3py 4.13 and FourPhonon 1.3, with our own scripts for the force constants", "known_error": "In our test of r²SCAN near 300 K on 44 crystals that are bonded in three dimensions, it lay typically 13% above single crystals' measured values and 50% above polycrystals', and one in ten was off by a factor of 2. None of those was a metal or a magnet, or held hydrogen."}, "notes": ["The crystal is taken as perfectly ordered, and any mixing of its elements on one kind of site, as in a solid solution, would usually lower the conductivity, and greatly if their masses differ widely.", "The conductivity is a mean over directions, for the perfect lattice as it is at 0 K, whether or not that survives to this temperature.", "The force constants were fitted to the forces in 70 randomly displaced supercells, with Born charges found by perturbation theory with PBEsol+U, on the crystal as relaxed in that, with a U of 3.32 eV on Co and 7 eV on Cu.", "The forces are those of the antiferromagnetic state that was calculated, at 0 K. Heat that the spins carry is left out, and so is their scattering of phonons. That scattering would lower the lattice's part, above all where the spins are disordered. In our test at 300 K, MnF₂, MnO and MnTe, and NiO and Fe₂O₃ with a U, came out at 0.7 to 1.4 times their measured conductivities, but Cr₂O₃ at 3.4 times.", "The strongest bonds set the cubic forces' share, which says little of a loosely held atom.", "The carriers' medians are weighted by the heat that each mode carries, and that of the free path needn't be the product of the other two. These medians follow whichever modes still carry the heat, so more scattering can raise them.", "Branches are counted from the lowest at each wavevector.", "The phonons' mesh has 693 wavevectors, and a listed mode's share of the heat is that of all its equivalent wavevectors together. The modes nearest Γ also stand for the longer waves that the mesh misses, so their shares, and those of the lowest frequencies, depend on the mesh.", "Tunnelling between branches is in the conductivity, and is left out of the shares of the heat and of the medians.", "An element's sites are numbered in the order in which the structure lists them.", "The heat capacity and the diffusivity too are the vibrations' alone.", "Wavevectors q are in the reciprocal axes of the conventional cell.", "The remaining notes are on the crystal's structure and ground state.", "r²SCAN+U can choose the wrong magnetic order, or give one to a crystal that really has none."], "caution": "Some of these results are doubtful; see the notes after them.", "structure": {"cell": {"a": 4.819, "b": 5.241, "c": 6.482, "alpha": 72.38, "beta": 86.6, "gamma": 68.45}, "sites": [["Cu", "1a", 0, 0, 0], ["Co", "2i", 0.289, 0.2486, 0.3171], ["P", "2i", 0.3608, 0.3522, 0.782], ["O", "2i", 0.1546, 0.6584, 0.6684], ["O", "2i", 0.2361, 0.2242, -0.0022], ["O", "2i", 0.3281, 0.6442, 0.1687], ["O", "2i", 0.3969, 0.1552, 0.638]], "relaxed_in": "r²SCAN+U (U = 2.3 eV on Co)", "starting_structure": "a calculated one from the Open Quantum Materials Database"}, "values": {"conductivity_W_per_m_K": 4.5, "conductivity_by_axis_W_per_m_K": {"a": 5.2, "b": 4.7, "c": 4.0}, "principal_conductivities_W_per_m_K": [3.5, 4.6, 5.5], "isotopically_pure_conductivity_W_per_m_K": 4.5, "conductivity_in_100_nm_grains_W_per_m_K": 3.4, "conductivity_by_axis_within_one_100_nm_grain_W_per_m_K": {"a": 3.8, "b": 3.5, "c": 3.1}, "frequency_below_which_heat_is_carried_in_100_nm_grains_cm-1": {"50%": 79, "90%": 197}, "percent_of_heat_by_the_lowest_three_branches_in_100_nm_grains": 74, "lattice_thermal_diffusivity_mm2_per_s": 1.4, "isochoric_heat_capacity_MJ_per_m3_K": 3.25, "heat_carriers": {"median_free_path_nm": 23, "median_speed_km_per_s": 3.0, "median_lifetime_ps": 6.1, "percent_of_heat_capacity_that_carries_half_the_heat": 0.75}, "frequency_below_which_heat_is_carried_cm-1": {"50%": 64, "90%": 173}, "percent_of_heat_by_frequency_cm-1": {"0 to 50": 35, "50 to 100": 39, "100 to 150": 12, "150 to 200": 6, "200 to 250": 2, "250 to 300": 1, "over 300": 4}, "percent_of_heat_by_branch": {"1": 32, "2": 29, "3": 20, "4": 3, "5": 2, "6": 2, "7 to 39": 12}, "modes_that_carry_the_most_heat": [{"branch": 2, "at": "q = (0, 0, 1/7)", "equivalent_wavevectors": 2, "frequency_cm-1": 28, "speed_km_per_s": 4.0, "lifetime_ps": 44, "percent_of_heat": 2.8}, {"branch": 1, "at": "q = (0, 1/9, 0)", "equivalent_wavevectors": 2, "frequency_cm-1": 25, "speed_km_per_s": 3.1, "lifetime_ps": 55, "percent_of_heat": 2.0}, {"branch": 2, "at": "q = (1/11, 0, 0)", "equivalent_wavevectors": 2, "frequency_cm-1": 23, "speed_km_per_s": 3.4, "lifetime_ps": 50, "percent_of_heat": 1.9}, {"branch": 3, "at": "q = (1/11, 0, 0)", "equivalent_wavevectors": 2, "frequency_cm-1": 47, "speed_km_per_s": 7.1, "lifetime_ps": 11, "percent_of_heat": 1.8}, {"branch": 1, "at": "q = (1/11, 0, 0)", "equivalent_wavevectors": 2, "frequency_cm-1": 19, "speed_km_per_s": 3.1, "lifetime_ps": 57, "percent_of_heat": 1.8}, {"branch": 1, "at": "q = (0, 0, 1/7)", "equivalent_wavevectors": 2, "frequency_cm-1": 20, "speed_km_per_s": 2.8, "lifetime_ps": 59, "percent_of_heat": 1.7}, {"branch": 3, "at": "q = (1/11, 1/9, 0)", "equivalent_wavevectors": 2, "frequency_cm-1": 50, "speed_km_per_s": 5.9, "lifetime_ps": 13, "percent_of_heat": 1.7}, {"branch": 1, "at": "q = (1/11, 1/9, 0)", "equivalent_wavevectors": 2, "frequency_cm-1": 22, "speed_km_per_s": 2.7, "lifetime_ps": 61, "percent_of_heat": 1.6}], "heat_capacity_weighted_anharmonic_linewidth_percent_of_frequency": 3.5, "cubic_forces_at_classical_thermal_displacements_percent_of_harmonic": 20, "four_phonon_percent_of_heat_carrying_phonons_scattering": 13, "tunnelling_percent_of_conductivity": 10}, "ground_state": {"method": "r²SCAN+U", "program": "dft", "energy_above_hull_meV_per_atom": 0, "magnetic_order": "antiferromagnetic", "kind_of_order_is_decided_in_this_method": false}, "notes_on_the_results": {"notes": ["Those differ slightly, which adds to the error of any difference between the runs, and can by itself fail a check.", "The direction of the lowest principal value lies 23° from the normal to a and b.", "The conductivity would be 15% higher without four-phonon scattering, and unchanged in the relaxation-time approximation.", "Our own correction for the longest sound waves, which phono3py's mesh samples poorly, gives 13% of the conductivity.", "The grains' walls are taken to scatter every phonon. The conductivity in grains includes 0.44 W/(m K) of tunnelling, which was calculated again with the walls' scattering added to the modes' widths. The values by axis within one grain include tunnelling.", "Tunnelling isn't calculated again for the mean values without four-phonon scattering and with one isotope of each element, but is held at 0.44 W/(m K).", "By the fitted force constants, the lowest optical mode at Γ is 118 cm⁻¹, with 45% of its kinetic energy on O (22% on O1 and 18% on O4), 45% on Co and 10% on P; and the lowest mode of the waves that double the cell, at q = (0, 0, 1/2), is 58 cm⁻¹, with 35% of its kinetic energy on Co, 29% on O (10% on O2), 21% on Cu and 15% on P. A mode can be low because its atoms are heavy, so these shares needn't show which atom is held most loosely.", "A separate calculation of its harmonic spectrum, by frozen waves, found no imaginary mode at its own wavevectors.", "The remaining notes are on the crystal's structure and ground state.", "The magnetic order is undecided, since the lowest states are too close to rank with confidence.", "The crystal has moments on Cu, which has no U, and in our tests on such compounds the gap in r²SCAN+U was typically a third of HSE06's."]}, "run_times": {"this_property": ["Drawing of randomly displaced supercells: 3 s on 4 vCPUs (AMD EPYC).", "r²SCAN+U single point, 73 runs (spin-polarised): from 33 s (78 atoms, 2×2×2 k-mesh) to 5.1 min (130 atoms, 12 k-points) on 16 vCPUs, summing to 2.6 h.", "r²SCAN+U single point, with its SCF unconverged (78 atoms, 12 k-points, spin-polarised): 18 min on 16 vCPUs (AMD EPYC).", "r²SCAN+U single point (78 atoms, 12 k-points, spin-polarised): 16 min on 32 vCPUs (AMD EPYC).", "PBEsol+U single point, 3 runs (26 atoms, spin-polarised): from 11 s (40 k-points) to 17 s (160 k-points) on 16 vCPUs (AMD EPYC), summing to 41 s.", "PBEsol+U search for the lowest filling of the orbitals (26 atoms, 12 k-points, spin-polarised, light settings): 67 s on 4 vCPUs (AMD EPYC).", "PBEsol+U relaxation (26 atoms, 40 k-points, spin-polarised, 6 steps): 21 s on 16 vCPUs (AMD EPYC).", "PBEsol+U single point with band energies, 3 runs (26 atoms, 160 k-points, spin-polarised): from 31 s (bands at 60 k-points) to 50 s (bands at 158 k-points) on 16 vCPUs (AMD EPYC), summing to 1.9 min.", "PBEsol+U DFPT permittivity and Born charges with their ground state (26 atoms, 60 k-points, 144-point k-mesh for the field's response in a reduced basis, spin-polarised): 9.3 min on 16 vCPUs (AMD EPYC).", "phono3py and FourPhonon, phonon Boltzmann transport with three-phonon scattering and randomly sampled four-phonon processes, after a fit of force constants to given forces (13 atoms, 693 three-phonon q-points): 22 min on 16 vCPUs (AMD EPYC).", "Together these used 64 vCPU-hours."]}}